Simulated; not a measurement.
{"series": "Capture at the levels of Si_In–Zn_In in bixbyite In₂O₃", "what_changes": "the charge", "about": "These values are gathered from the members' own records, and the series may have further members that aren't given here. A pair of members is compared in the methods that have both. The methods disagree on it if two put it in opposite orders, each by more than any stated margin, and it's otherwise too close to tell if one is within that margin. Signs are counted likewise. A percentage is null where the mean size is within the margin. Agreement between methods doesn't show that they're right.", "quantities": [{"quantity": "the level above the valence band, in eV", "methods_and_checks": ["DFT, in supercells of 120 to 224 sites, with the screened hybrid HSE06, r²SCAN with 1/ε∞ of exact exchange (DD-r²SCAN), the middle-range hybrid HISS and plain r²SCAN. Each has its own band edges and its own curves, along the line between the two charges' minima. A small v is a vacancy. HSE06's levels passed their lab check, missing 55 measured ones, mostly in Si, Ge and GaN, by 0.13 eV on average (10% of the gap), while HISS's and r²SCAN's failed it. HSE06's differences within a host missed by 0.14 eV, nearly their own mean size, its only three in oxides were about 0.4 eV too shallow, and no gate oxide or silicon nitride was checked."], "members": [{"member": "(+2/+1)", "note": "It lies on site 2 of In's 2 kinds (6 O at a mean 2.19 Å in the crystal) and site 2 of In's 2 kinds (6 O at a mean 2.19 Å in the crystal). Its own record has further notes. It's outside the gap in r²SCAN. The search for starts, in HSE06 or r²SCAN, met a state well under its own lowest Si_In–Zn_In(+2), at this charge or another, in which the host had rearranged further or another defect had formed. That state wasn't taken as a start.", "HSE06": 0.39, "HISS": 0.95, "r²SCAN": -0.16}, {"member": "(+1/0)", "note": "It lies on site 2 of In's 2 kinds (6 O at a mean 2.19 Å in the crystal) and site 2 of In's 2 kinds (6 O at a mean 2.19 Å in the crystal). Its own record has further notes.", "HSE06": 0.96, "DD-r²SCAN": 1.46, "HISS": 1.37, "r²SCAN": 0.32}]}, {"quantity": "the mean of the two charges' relaxation energies, in eV", "methods_and_checks": ["DFT, in supercells of 120 to 224 sites, with the screened hybrid HSE06, r²SCAN with 1/ε∞ of exact exchange (DD-r²SCAN), the middle-range hybrid HISS and plain r²SCAN. Each has its own band edges and its own curves, along the line between the two charges' minima. A small v is a vacancy. These missed their lab check: 20 in HSE06, mostly in GaN, were too large by 0.17 eV on average (53% of their mean), as an offset and not a factor, though changes within a host were good to 28%."], "members": [{"member": "(+2/+1)", "note": "It lies on site 2 of In's 2 kinds (6 O at a mean 2.19 Å in the crystal) and site 2 of In's 2 kinds (6 O at a mean 2.19 Å in the crystal). Its own record has further notes. HSE06's and r²SCAN's rest on an extended curve.", "HSE06": 1.02, "DD-r²SCAN": 1.17, "HISS": 1.28}, {"member": "(+1/0)", "note": "It lies on site 2 of In's 2 kinds (6 O at a mean 2.19 Å in the crystal) and site 2 of In's 2 kinds (6 O at a mean 2.19 Å in the crystal). Its own record has further notes. r²SCAN's rests on an extended curve.", "HSE06": 1.3, "DD-r²SCAN": 1.37, "HISS": 1.43, "r²SCAN": 0.92}]}, {"quantity": "the classical barrier to capturing an electron, in eV, where the level is in the gap and the curves give one under 2.5", "methods_and_checks": ["DFT, in supercells of 120 to 224 sites, with the screened hybrid HSE06, r²SCAN with 1/ε∞ of exact exchange (DD-r²SCAN), the middle-range hybrid HISS and plain r²SCAN. Each has its own band edges and its own curves, along the line between the two charges' minima. A small v is a vacancy. These missed their lab check: half of 16 in HSE06 were 0.12 to 2.3 eV where the measured activation energy is under 0.09, so a high one doesn't show that the real capture is slow."], "members": [{"member": "(+2/+1)", "note": "It lies on site 2 of In's 2 kinds (6 O at a mean 2.19 Å in the crystal) and site 2 of In's 2 kinds (6 O at a mean 2.19 Å in the crystal). Its own record has further notes. HSE06's, DD-r²SCAN's and HISS's rest on an extended curve."}, {"member": "(+1/0)", "note": "It lies on site 2 of In's 2 kinds (6 O at a mean 2.19 Å in the crystal) and site 2 of In's 2 kinds (6 O at a mean 2.19 Å in the crystal). Its own record has further notes. r²SCAN's rests on an extended curve.", "HSE06": 0.0, "DD-r²SCAN": 0.03, "HISS": 0.04, "r²SCAN": 0.0}]}, {"quantity": "the classical barrier to capturing a hole, in eV, where the level is in the gap and the curves give one under 2.5", "methods_and_checks": ["DFT, in supercells of 120 to 224 sites, with the screened hybrid HSE06, r²SCAN with 1/ε∞ of exact exchange (DD-r²SCAN), the middle-range hybrid HISS and plain r²SCAN. Each has its own band edges and its own curves, along the line between the two charges' minima. A small v is a vacancy. These missed their lab check: half of 16 in HSE06 were 0.12 to 2.3 eV where the measured activation energy is under 0.09, so a high one doesn't show that the real capture is slow."], "members": [{"member": "(+2/+1)", "note": "It lies on site 2 of In's 2 kinds (6 O at a mean 2.19 Å in the crystal) and site 2 of In's 2 kinds (6 O at a mean 2.19 Å in the crystal). Its own record has further notes.", "DD-r²SCAN": 0.0, "HISS": 0.02}, {"member": "(+1/0)", "note": "It lies on site 2 of In's 2 kinds (6 O at a mean 2.19 Å in the crystal) and site 2 of In's 2 kinds (6 O at a mean 2.19 Å in the crystal). Its own record has further notes. HSE06's, DD-r²SCAN's, HISS's and r²SCAN's rest on an extended curve.", "HSE06": 0.01, "DD-r²SCAN": 0.03, "HISS": 0.0, "r²SCAN": 0.04}]}]}